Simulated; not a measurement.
{"material": "Al6Re", "structure_type": "space group Cmcm", "space_group": "Cmcm (63)", "method": "Plane-wave PAW DFT, on a perfect, fully ordered crystal. r²SCAN, PBEsol and RPBE each relaxed it at 0 K within its space group, and searched its primitive cell for a lower electronic or magnetic state. Each keeps its own lattice. The main method is r²SCAN, whose lattice and moments any further method takes, with no such search. Spin–orbit coupling is left out unless it's named. The linearised Boltzmann equation was solved with harmonic phonons and their couplings from density-functional perturbation theory. It leaves out thermal expansion, anharmonicity, defects, and scattering by other electrons or by spins. A mean resistivity is that of the mean conductivity. A mean free path is the Fermi surface's ρλ over the resistivity, unless it's weighted by the current.", "lab_check": "This method missed its lab check. At room temperature the main method differed from the measured phonon-limited resistivities of 10 compounds by a factor of 1.6 on average (7 too low). Studies of one compound can differ by 70%. It differed from 16 less certain values, most of which include defects' resistance, by a factor of 1.9 on average (15 too low).", "conventional_cell_by_method": {"r²SCAN": {"a_A": 7.59, "b_A": 6.573, "c_A": 8.9986}, "PBEsol": {"a_A": 7.5871, "b_A": 6.5779, "c_A": 8.998}, "RPBE": {"a_A": 7.6765, "b_A": 6.6604, "c_A": 9.1184}}, "primitive_cell_in_r²SCAN": {"vectors_A": [[3.795, -3.2865, 0.0], [3.795, 3.2865, 0.0], [0.0, 0.0, 8.9986]], "fractional_sites": [["Al", 0.3245, 0.3245, 0.0], ["Al", 0.6755, 0.6755, 0.5], ["Al", 0.6755, 0.6755, 0.0], ["Al", 0.3245, 0.3245, 0.5], ["Al", 0.8677, 0.1323, 0.6005], ["Al", 0.1323, 0.8677, 0.1005], ["Al", 0.8677, 0.1323, 0.8995], ["Al", 0.1323, 0.8677, 0.3995], ["Al", 0.9728, 0.3888, 0.25], ["Al", 0.0272, 0.6112, 0.75], ["Al", 0.6112, 0.0272, 0.25], ["Al", 0.3888, 0.9728, 0.75], ["Re", 0.4573, 0.5427, 0.25], ["Re", 0.5427, 0.4573, 0.75]]}, "by_method": {"r²SCAN": {"resistivity_uohm_cm": {"295 K": {"along a": 80.3, "along b": 39.3, "along c": 43.3, "mean": 49.2}, "373 K": {"along a": 104.0, "along b": 51.1, "along c": 56.4, "mean": 64.0}, "673 K": {"along a": 190.0, "along b": 94.5, "along c": 107.0, "mean": 119.0}}, "at_295_K": {"mean_free_path_nm": {"along a": 6.27, "along b": 6.53, "along c": 5.02}, "current_weighted_mean_free_path_nm": {"along a": 6.87, "along b": 7.44, "along c": 5.91}}, "on_the_0_K_Fermi_surface": {"electron_phonon_coupling": 0.444, "transport_coupling": {"along a": 0.428, "along b": 0.447, "along c": 0.505}, "log_mean_phonon_meV": 19.6, "squared_plasma_energy_eV2": {"along a": 5.87, "along b": 12.4, "along c": 13.0}}}, "PBEsol": {"resistivity_uohm_cm": {"295 K": {"along a": 79.8, "along b": 37.4, "along c": 39.7, "mean": 46.6}, "373 K": {"along a": 104.0, "along b": 48.6, "along c": 51.6, "mean": 60.5}, "673 K": {"along a": 189.0, "along b": 89.7, "along c": 97.5, "mean": 112.0}}, "at_295_K": {"mean_free_path_nm": {"along a": 6.59, "along b": 6.87, "along c": 5.48}, "current_weighted_mean_free_path_nm": {"along a": 7.32, "along b": 7.82, "along c": 6.43}}, "on_the_0_K_Fermi_surface": {"electron_phonon_coupling": 0.389, "transport_coupling": {"along a": 0.38, "along b": 0.394, "along c": 0.437}, "log_mean_phonon_meV": 19.9, "squared_plasma_energy_eV2": {"along a": 5.24, "along b": 11.5, "along c": 12.2}}}, "RPBE": {"resistivity_uohm_cm": {"295 K": {"along a": 94.3, "along b": 42.9, "along c": 45.4, "mean": 53.6}, "373 K": {"along a": 122.0, "along b": 55.5, "along c": 58.9, "mean": 69.4}, "673 K": {"along a": 221.0, "along b": 100.0, "along c": 110.0, "mean": 127.0}}, "at_295_K": {"mean_free_path_nm": {"along a": 5.95, "along b": 6.14, "along c": 4.93}, "current_weighted_mean_free_path_nm": {"along a": 6.64, "along b": 7.03, "along c": 5.8}}, "on_the_0_K_Fermi_surface": {"electron_phonon_coupling": 0.422, "transport_coupling": {"along a": 0.411, "along b": 0.43, "along c": 0.475}, "log_mean_phonon_meV": 18.8, "squared_plasma_energy_eV2": {"along a": 4.83, "along b": 11.0, "along c": 11.7}}}, "r²SCAN with spin–orbit coupling": {"resistivity_uohm_cm": {"295 K": {"along a": 79.5, "along b": 42.4, "along c": 45.5, "mean": 51.6}, "373 K": {"along a": 103.0, "along b": 55.0, "along c": 59.2, "mean": 67.0}, "673 K": {"along a": 188.0, "along b": 101.0, "along c": 112.0, "mean": 124.0}}, "at_295_K": {"mean_free_path_nm": {"along a": 6.03, "along b": 6.32, "along c": 4.91}, "current_weighted_mean_free_path_nm": {"along a": 6.6, "along b": 7.13, "along c": 5.71}}, "on_the_0_K_Fermi_surface": {"electron_phonon_coupling": 0.45, "transport_coupling": {"along a": 0.435, "along b": 0.451, "along c": 0.505}, "log_mean_phonon_meV": 19.6, "squared_plasma_energy_eV2": {"along a": 5.95, "along b": 11.5, "along c": 12.3}}}}, "mean_resistivity_at_295_K": {"range_across_methods_as_percent_of_their_mean": 14.0, "over_copper's_in_the_same_functional": {"r²SCAN": 29.7, "PBEsol": 28.7, "RPBE": 28.8, "r²SCAN with spin–orbit coupling": 31.1}}, "convergence_in_r²SCAN_at_295_K": {"meshes": {"electrons": [12, 12, 6], "phonons": [3, 3, 2], "scattering": [12, 12, 8]}, "compared_with": {"electrons": [20, 20, 9], "phonons": [5, 5, 3], "scattering": [18, 18, 12]}, "largest_change_of_the_resistivity_along_an_axis_percent": -0.5}, "run_times": ["r²SCAN relaxation of the crystal, with a search for lower electronic states, in the DFT code (14 atoms): 93 s on 32 vCPUs (AMD EPYC).", "PBEsol relaxation of the crystal, with a search for lower electronic states, in the DFT code (14 atoms): 56 s on 32 vCPUs (AMD EPYC).", "RPBE relaxation of the crystal, with a search for lower electronic states, in the DFT code (14 atoms): 51 s on 32 vCPUs (AMD EPYC).", "r²SCAN phonons and phonon-limited resistivity, in the DFT code, 3 runs (14 atoms): 1,513 to 9,136 s each on 32 vCPUs (AMD EPYC).", "PBEsol phonons and phonon-limited resistivity, in the DFT code, 2 runs (14 atoms): 966 to 1,412 s each on 32 vCPUs (AMD EPYC).", "RPBE phonons and phonon-limited resistivity, in the DFT code, 2 runs (14 atoms): 998 to 1,237 s each on 32 vCPUs (AMD EPYC).", "r²SCAN with spin–orbit coupling phonons and phonon-limited resistivity, in the DFT code, 2 runs (14 atoms): 9,252 to 14,144 s each on 32 vCPUs (AMD EPYC)."]}